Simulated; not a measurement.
{"material": "amorphous Zr₀.₆Al₀.₄O₁.₁N₀.₄₇ on GaN", "family": "amorphous insulators on GaN and silicon carbide", "design": {"channel": "GaN", "host": "Zr", "guest": "Al", "share": 0.4, "nitrogen": 0.3}, "what": "one periodic stack of amorphous Zr₀.₆Al₀.₄O₁.₁N₀.₄₇ and GaN(0001), with two interfaces", "formula": "Al18Ga120Zr27H18N144O54", "method": "Quenched from the melt with the learned potential PET-MAD, and partly relaxed in r²SCAN with the channel's inner planes held. The barriers use this stack's line-up, HSE06 edges for the channel, and dielectric-dependent PBE0 edges for the vibrating glass. The channel is two mirrored halves, whose backs are capped with hydrogen and face each other across a gap.", "check_against_measurements": {"summary": "Barriers for holes were compared with 18 photoemission values from three groups, mostly of simple oxides on GaN. A change of insulator within one group's values was 0.63 eV off, against 1.03 eV for predicting no change, but among the metal oxides alone it was hardly better than predicting no change. Barriers for electrons failed the same check (1.6 eV off, no better than no change), and oxynitrides, the interface's own dipole and the other properties are unchecked.", "properties": {"barrier for holes": {"bar": "missed, with an error in a change of 0.63 eV, where 0.5 was allowed and predicting no change gives 1.03", "least_change_taken_as_resolved": "0.65 eV"}}, "failed": {"barrier for electrons": "an error in a change of 1.63 eV, against a bar of 0.50 and 1.60 for predicting no change"}}, "known_limit": "Against 12 measured cases on GaN and SiC, ten of this method's conduction edges were within about 0.8 eV, as often high as low. MgO's was about 3 eV too low, and that of an oxide of Al and Ti 1.5 eV too high. So a change in the barrier for electrons between insulators was no better than predicting none.", "caveats": ["By our own rule, a cell is partly crystallised if its cations' strongest Bragg peak is over half a perfect crystal's. Glassy ones have 0.15 to 0.4 of it, and some lie between.", "The hybrid's gaps of these glasses can miss those of real films by about 2 eV either way. Silica's is 9.9 eV against a measured 8.9 (Afanas'ev and Stesmans, 2000), and MgO's barriers on GaN are 2.3 eV for holes and 0.1 for electrons, against a measured 1.2 and 2.8 (Supardan and colleagues, 2019)."], "against_photoemission": "This very pair wasn't compared. In the check's ZrO₂ on GaN, the insulator's conduction edge over the channel's valence edge is 0.32 eV below one group's measured value, and the barrier for holes is 0.75 eV above one group's measured value. Nitrogen moves the valence edge, and this design may miss by another amount.", "quench_ps": 13.8, "partly_crystallised": false, "strongest_bragg_peak_of_the_cations": 0.295, "barriers_ev": {"electrons": 0.76, "holes": 0.16}, "r2scan_gap_at_one_k_point_ev": 2.094, "largest_force_left_ev_angstrom": 0.103, "structure_from_learned_potential": {"lattice_angstrom": [[9.567, 5.524, 0.0], [-9.567, 5.524, 0.0], [0.0, 0.0, 44.847]], "sites_fractional": [["Ga", 0.001, 0.4921, 0.6248], ["Ga", 0.167, 0.8294, 0.6264], ["Ga", 0.0014, 0.9961, 0.6274], ["Ga", 0.1689, 0.3264, 0.6253], ["Ga", 0.3358, 0.662, 0.626], ["Ga", 0.3376, 0.1623, 0.6244], ["Ga", 0.4992, 0.4926, 0.6274], ["Ga", 0.6657, 0.8281, 0.6253], ["Ga", 0.5009, 0.9922, 0.6251], ["Ga", 0.6686, 0.3303, 0.6253], ["Ga", 0.8379, 0.6654, 0.6248], ["Ga", 0.8368, 0.1644, 0.6248], ["N", 0.1684, 0.6623, 0.6119], ["N", 0.3349, 0.9949, 0.6113], ["N", 0.169, 0.1614, 0.6116], ["N", 0.3339, 0.4948, 0.6122], ["N", 0.4992, 0.8265, 0.6105], ["N", 0.5014, 0.3301, 0.611], ["N", 0.6664, 0.6599, 0.6118], ["N", 0.8349, 0.996, 0.6114], ["N", 0.6679, 0.1619, 0.612], ["N", 0.8366, 0.4972, 0.6117], ["N", 0.0028, 0.8323, 0.6112], ["N", 0.0039, 0.3281, 0.6105], ["Ga", 0.1673, 0.6665, 0.5681], ["Ga", 0.3333, 0.9991, 0.5678], ["Ga", 0.1665, 0.1656, 0.5679], ["Ga", 0.3337, 0.4995, 0.5681], ["Ga", 0.4998, 0.8323, 0.5674], ["Ga", 0.5001, 0.3334, 0.5677], ["Ga", 0.6663, 0.6656, 0.5681], ["Ga", 0.8339, 0.9993, 0.568], ["Ga", 0.6667, 0.1659, 0.5679], ["Ga", 0.8338, 0.4999, 0.5678], ["Ga", 0.0006, 0.8338, 0.5679], ["Ga", 0.0007, 0.3326, 0.5673], ["N", 0.0, 0.5, 0.5534], ["N", 0.1667, 0.8333, 0.5534], ["N", 0.0, 0.0, 0.5534], ["N", 0.1667, 0.3333, 0.5534], ["N", 0.3333, 0.6667, 0.5534], ["N", 0.3333, 0.1667, 0.5534], ["N", 0.5, 0.5, 0.5534], ["N", 0.6667, 0.8333, 0.5534], ["N", 0.5, 0.0, 0.5534], ["N", 0.6667, 0.3333, 0.5534], ["N", 0.8333, 0.6667, 0.5534], ["N", 0.8333, 0.1667, 0.5534], ["Ga", 0.0, 0.5, 0.5098], ["Ga", 0.1667, 0.8333, 0.5098], ["Ga", 0.0, 0.0, 0.5098], ["Ga", 0.1667, 0.3333, 0.5098], ["Ga", 0.3333, 0.6667, 0.5098], ["Ga", 0.3333, 0.1667, 0.5098], ["Ga", 0.5, 0.5, 0.5098], ["Ga", 0.6667, 0.8333, 0.5098], ["Ga", 0.5, 0.0, 0.5098], ["Ga", 0.6667, 0.3333, 0.5098], ["Ga", 0.8333, 0.6667, 0.5098], ["Ga", 0.8333, 0.1667, 0.5098], ["N", 0.1667, 0.6667, 0.4955], ["N", 0.3333, 1.0, 0.4955], ["N", 0.1667, 0.1667, 0.4955], ["N", 0.3333, 0.5, 0.4955], ["N", 0.5, 0.8333, 0.4955], ["N", 0.5, 0.3333, 0.4955], ["N", 0.6667, 0.6667, 0.4955], ["N", 0.8333, 1.0, 0.4955], ["N", 0.6667, 0.1667, 0.4955], ["N", 0.8333, 0.5, 0.4955], ["N", 0.0, 0.8333, 0.4955], ["N", 1.0, 0.3333, 0.4955], ["Ga", 0.1667, 0.6667, 0.4519], ["Ga", 0.3333, 1.0, 0.4519], ["Ga", 0.1667, 0.1667, 0.4519], ["Ga", 0.3333, 0.5, 0.4519], ["Ga", 0.5, 0.8333, 0.4519], ["Ga", 0.5, 0.3333, 0.4519], ["Ga", 0.6667, 0.6667, 0.4519], ["Ga", 0.8333, 1.0, 0.4519], ["Ga", 0.6667, 0.1667, 0.4519], ["Ga", 0.8333, 0.5, 0.4519], ["Ga", 0.0, 0.8333, 0.4519], ["Ga", 1.0, 0.3333, 0.4519], ["N", 0.0, 0.5, 0.4376], ["N", 0.1667, 0.8333, 0.4376], ["N", 0.0, 0.0, 0.4376], ["N", 0.1667, 0.3333, 0.4376], ["N", 0.3333, 0.6667, 0.4376], ["N", 0.3333, 0.1667, 0.4376], ["N", 0.5, 0.5, 0.4376], ["N", 0.6667, 0.8333, 0.4376], ["N", 0.5, 0.0, 0.4376], ["N", 0.6667, 0.3333, 0.4376], ["N", 0.8333, 0.6667, 0.4376], ["N", 0.8333, 0.1667, 0.4376], ["Ga", 0.0, 0.5, 0.394], ["Ga", 0.1667, 0.8333, 0.394], ["Ga", 0.0, 0.0, 0.394], ["Ga", 0.1667, 0.3333, 0.394], ["Ga", 0.3333, 0.6667, 0.394], ["Ga", 0.3333, 0.1667, 0.394], ["Ga", 0.5, 0.5, 0.394], ["Ga", 0.6667, 0.8333, 0.394], ["Ga", 0.5, 0.0, 0.394], ["Ga", 0.6667, 0.3333, 0.394], ["Ga", 0.8333, 0.6667, 0.394], ["Ga", 0.8333, 0.1667, 0.394], ["N", 0.1667, 0.6667, 0.3797], ["N", 0.3333, 1.0, 0.3797], ["N", 0.1667, 0.1667, 0.3797], ["N", 0.3333, 0.5, 0.3797], ["N", 0.5, 0.8333, 0.3797], ["N", 0.5, 0.3333, 0.3797], ["N", 0.6667, 0.6667, 0.3797], ["N", 0.8333, 1.0, 0.3797], ["N", 0.6667, 0.1667, 0.3797], ["N", 0.8333, 0.5, 0.3797], ["N", 0.0, 0.8333, 0.3797], ["N", 1.0, 0.3333, 0.3797], ["H", 0.3333, 1.0, 0.357], ["H", 0.1667, 0.1667, 0.357], ["H", 0.3333, 0.5, 0.357], ["H", 0.5, 0.8333, 0.357], ["H", 0.6667, 0.6667, 0.357], ["H", 0.6667, 0.1667, 0.357], ["H", 0.8333, 0.5, 0.357], ["H", 0.0, 0.8333, 0.357], ["H", 1.0, 0.3333, 0.357], ["Ga", 0.9989, 0.5051, 0.0015], ["Ga", 0.1667, 0.8396, 0.0019], ["Ga", 0.9954, 0.0014, 0.0001], ["Ga", 0.1661, 0.3434, 0.0072], ["Ga", 0.3281, 0.666, 0.9985], ["Ga", 0.3326, 0.1742, 0.0025], ["Ga", 0.5003, 0.5049, 0.9967], ["Ga", 0.6615, 0.8384, 0.9973], ["Ga", 0.5033, 0.0066, 0.9979], ["Ga", 0.6698, 0.3332, 0.9947], ["Ga", 0.8356, 0.6724, 0.9999], ["Ga", 0.8367, 0.1725, 0.0001], ["N", 0.1665, 0.6715, 0.0144], ["N", 0.3366, 0.0075, 0.0143], ["N", 0.1621, 0.1689, 0.0151], ["N", 0.3428, 0.5104, 0.0156], ["N", 0.4942, 0.8357, 0.0132], ["N", 0.5059, 0.341, 0.012], ["N", 0.6655, 0.671, 0.0114], ["N", 0.8292, 0.0015, 0.0136], ["N", 0.6688, 0.1709, 0.0134], ["N", 0.8294, 0.502, 0.0134], ["N", 0.9987, 0.8383, 0.0152], ["N", 0.9955, 0.3384, 0.0164], ["Ga", 0.1674, 0.6671, 0.058], ["Ga", 0.3349, 0.0008, 0.058], ["Ga", 0.1656, 0.1653, 0.0588], ["Ga", 0.3372, 0.5036, 0.0587], ["Ga", 0.4993, 0.8338, 0.0569], ["Ga", 0.5028, 0.3359, 0.0568], ["Ga", 0.6661, 0.6674, 0.0566], ["Ga", 0.8322, 0.9997, 0.0574], ["Ga", 0.6666, 0.1676, 0.057], ["Ga", 0.8318, 0.4995, 0.0572], ["Ga", 0.9995, 0.8337, 0.0583], ["Ga", 0.9977, 0.3334, 0.0593], ["N", 0.0, 0.5, 0.0722], ["N", 0.1667, 0.8333, 0.0722], ["N", 0.0, 0.0, 0.0722], ["N", 0.1667, 0.3333, 0.0722], ["N", 0.3333, 0.6667, 0.0722], ["N", 0.3333, 0.1667, 0.0722], ["N", 0.5, 0.5, 0.0722], ["N", 0.6667, 0.8333, 0.0722], ["N", 0.5, 0.0, 0.0722], ["N", 0.6667, 0.3333, 0.0722], ["N", 0.8333, 0.6667, 0.0722], ["N", 0.8333, 0.1667, 0.0722], ["Ga", 0.0, 0.5, 0.1158], ["Ga", 0.1667, 0.8333, 0.1158], ["Ga", 0.0, 0.0, 0.1158], ["Ga", 0.1667, 0.3333, 0.1158], ["Ga", 0.3333, 0.6667, 0.1158], ["Ga", 0.3333, 0.1667, 0.1158], ["Ga", 0.5, 0.5, 0.1158], ["Ga", 0.6667, 0.8333, 0.1158], ["Ga", 0.5, 0.0, 0.1158], ["Ga", 0.6667, 0.3333, 0.1158], ["Ga", 0.8333, 0.6667, 0.1158], ["Ga", 0.8333, 0.1667, 0.1158], ["N", 0.1667, 0.6667, 0.1301], ["N", 0.3333, 1.0, 0.1301], ["N", 0.1667, 0.1667, 0.1301], ["N", 0.3333, 0.5, 0.1301], ["N", 0.5, 0.8333, 0.1301], ["N", 0.5, 0.3333, 0.1301], ["N", 0.6667, 0.6667, 0.1301], ["N", 0.8333, 1.0, 0.1301], ["N", 0.6667, 0.1667, 0.1301], ["N", 0.8333, 0.5, 0.1301], ["N", 0.0, 0.8333, 0.1301], ["N", 1.0, 0.3333, 0.1301], ["Ga", 0.1667, 0.6667, 0.1737], ["Ga", 0.3333, 1.0, 0.1737], ["Ga", 0.1667, 0.1667, 0.1737], ["Ga", 0.3333, 0.5, 0.1737], ["Ga", 0.5, 0.8333, 0.1737], ["Ga", 0.5, 0.3333, 0.1737], ["Ga", 0.6667, 0.6667, 0.1737], ["Ga", 0.8333, 1.0, 0.1737], ["Ga", 0.6667, 0.1667, 0.1737], ["Ga", 0.8333, 0.5, 0.1737], ["Ga", 0.0, 0.8333, 0.1737], ["Ga", 1.0, 0.3333, 0.1737], ["N", 0.0, 0.5, 0.188], ["N", 0.1667, 0.8333, 0.188], ["N", 0.0, 0.0, 0.188], ["N", 0.1667, 0.3333, 0.188], ["N", 0.3333, 0.6667, 0.188], ["N", 0.3333, 0.1667, 0.188], ["N", 0.5, 0.5, 0.188], ["N", 0.6667, 0.8333, 0.188], ["N", 0.5, 0.0, 0.188], ["N", 0.6667, 0.3333, 0.188], ["N", 0.8333, 0.6667, 0.188], ["N", 0.8333, 0.1667, 0.188], ["Ga", 0.0, 0.5, 0.2316], ["Ga", 0.1667, 0.8333, 0.2316], ["Ga", 0.0, 0.0, 0.2316], ["Ga", 0.1667, 0.3333, 0.2316], ["Ga", 0.3333, 0.6667, 0.2316], ["Ga", 0.3333, 0.1667, 0.2316], ["Ga", 0.5, 0.5, 0.2316], ["Ga", 0.6667, 0.8333, 0.2316], ["Ga", 0.5, 0.0, 0.2316], ["Ga", 0.6667, 0.3333, 0.2316], ["Ga", 0.8333, 0.6667, 0.2316], ["Ga", 0.8333, 0.1667, 0.2316], ["N", 0.1667, 0.6667, 0.2459], ["N", 0.3333, 1.0, 0.2459], ["N", 0.1667, 0.1667, 0.2459], ["N", 0.3333, 0.5, 0.2459], ["N", 0.5, 0.8333, 0.2459], ["N", 0.5, 0.3333, 0.2459], ["N", 0.6667, 0.6667, 0.2459], ["N", 0.8333, 1.0, 0.2459], ["N", 0.6667, 0.1667, 0.2459], ["N", 0.8333, 0.5, 0.2459], ["N", 0.0, 0.8333, 0.2459], ["N", 1.0, 0.3333, 0.2459], ["H", 0.3333, 1.0, 0.2687], ["H", 0.1667, 0.1667, 0.2687], ["H", 0.3333, 0.5, 0.2687], ["H", 0.5, 0.8333, 0.2687], ["H", 0.6667, 0.6667, 0.2687], ["H", 0.6667, 0.1667, 0.2687], ["H", 0.8333, 0.5, 0.2687], ["H", 0.0, 0.8333, 0.2687], ["H", 1.0, 0.3333, 0.2687], ["Zr", 0.0035, 0.836, 0.6971], ["N", 0.4196, 0.7188, 0.7805], ["O", 0.1963, 0.6167, 0.8943], ["O", 0.6717, 0.6064, 0.7795], ["Zr", 0.5269, 0.6544, 0.7557], ["O", 0.774, 0.1924, 0.7592], ["O", 0.1325, 0.9932, 0.9153], ["O", 0.1862, 0.388, 0.9681], ["O", 0.3005, 0.6554, 0.9558], ["O", 0.3927, 0.8092, 0.8433], ["Zr", 0.2342, 0.1892, 0.8158], ["Al", 0.1848, 0.1457, 0.6861], ["N", 0.1408, 0.2712, 0.9214], ["N", 0.5229, 0.7029, 0.8992], ["Zr", 0.6997, 0.1577, 0.9286], ["N", 0.5764, 0.9787, 0.8989], ["Al", 0.3025, 0.2949, 0.7532], ["O", 0.515, 0.1456, 0.7183], ["Al", 0.0175, 0.3172, 0.6857], ["N", 0.5073, 0.0225, 0.9551], ["O", 0.479, 0.957, 0.666], ["O", 0.6958, 0.2453, 0.8805], ["O", 0.4153, 0.4143, 0.891], ["Al", 0.7041, 0.4729, 0.7601], ["O", 0.5084, 0.6823, 0.7118], ["Al", 0.0124, 0.8498, 0.941], ["O", 0.6658, 0.3266, 0.7843], ["O", 0.6443, 0.9733, 0.7154], ["N", 0.4156, 0.2928, 0.7814], ["O", 0.4633, 0.4825, 0.9519], ["Zr", 0.6715, 0.6513, 0.6891], ["O", 0.0268, 0.6738, 0.7185], ["Al", 0.7267, 0.1652, 0.8478], ["O", 0.8525, 0.7868, 0.8241], ["Zr", 0.0883, 0.9801, 0.8725], ["Zr", 0.4718, 0.1445, 0.7965], ["O", 0.1694, 0.4072, 0.8688], ["O", 0.3054, 0.2782, 0.7134], ["N", 0.4919, 0.9886, 0.7723], ["Zr", 0.1765, 0.7633, 0.8254], ["N", 0.1817, 0.5784, 0.8273], ["N", 0.6449, 0.4966, 0.723], ["N", 0.5514, 0.0774, 0.8313], ["Al", 0.9704, 0.1254, 0.9367], ["O", 0.4311, 0.147, 0.8994], ["O", 0.013, 0.3495, 0.7799], ["Zr", 0.5716, 0.3471, 0.8764], ["N", 0.7006, 0.3295, 0.9521], ["O", 0.1382, 0.1956, 0.772], ["N", 0.3378, 0.8105, 0.717], ["Zr", 0.9364, 0.1455, 0.7616], ["O", 0.8438, 0.0746, 0.9083], ["Al", 0.3512, 0.8169, 0.7584], ["O", 0.008, 0.5159, 0.96], ["N", 0.6781, 0.4897, 0.8432], ["Zr", 0.3357, 0.0376, 0.9379], ["O", 0.9741, 0.9866, 0.9578], ["Zr", 0.5556, 0.8985, 0.811], ["Zr", 0.8271, 0.6569, 0.8638], ["Al", 0.2296, 0.3077, 0.8863], ["O", 0.9429, 0.4241, 0.9061], ["O", 0.86, 0.3142, 0.8281], ["O", 0.5369, 0.6652, 0.8319], ["O", 0.6235, 0.8344, 0.9572], ["Zr", 0.465, 0.8135, 0.9322], ["O", 0.179, 0.7361, 0.7758], ["Zr", 0.3576, 0.5997, 0.855], ["O", 0.8462, 0.6855, 0.6667], ["O", 0.8847, 0.513, 0.768], ["N", 0.1627, 0.8171, 0.6687], ["N", 0.4913, 0.4796, 0.6702], ["Al", 0.5406, 0.5556, 0.9148], ["O", 0.1645, 0.8789, 0.9619], ["Al", 0.8299, 0.7836, 0.7846], ["O", 0.9662, 0.1742, 0.7176], ["Zr", 0.7054, 0.9003, 0.8856], ["O", 0.3398, 0.6562, 0.669], ["O", 0.2238, 0.1775, 0.8644], ["O", 0.1821, 0.0068, 0.7122], ["Zr", 0.8393, 0.5144, 0.9326], ["O", 0.0179, 0.4675, 0.6654], ["Al", 0.152, 0.7518, 0.8928], ["O", 0.1419, 0.4595, 0.7101], ["Al", 0.8557, 0.9545, 0.8235], ["O", 0.867, 0.1786, 0.6662], ["O", 0.3099, 0.8677, 0.9128], ["Al", 0.018, 0.6797, 0.7574], ["N", 0.6562, 0.8286, 0.6671], ["O", 0.8231, 0.8307, 0.7138], ["O", 0.031, 0.0628, 0.8302], ["Al", 0.5024, 0.8281, 0.6897], ["N", 0.7348, 0.9951, 0.8434], ["Zr", 0.0161, 0.4611, 0.859], ["O", 0.3195, 0.1952, 0.9607], ["O", 0.1674, 0.3055, 0.6689], ["Al", 0.8428, 0.3442, 0.7858], ["Al", 0.6114, 0.0799, 0.7401], ["O", 0.6592, 0.332, 0.6657], ["O", 0.996, 0.723, 0.9101], ["Zr", 0.2243, 0.4942, 0.7894], ["Zr", 0.4356, 0.9973, 0.8721], ["O", 0.3384, 0.1554, 0.667], ["Zr", 0.5308, 0.3235, 0.6951], ["N", 0.7976, 0.938, 0.7829], ["N", 0.694, 0.532, 0.9031], ["N", 0.3461, 0.4796, 0.75], ["Zr", 0.1254, 0.4775, 0.9324], ["N", 0.0107, 0.0059, 0.6702], ["O", 0.8688, 0.6892, 0.9588], ["N", 0.3099, 0.4212, 0.8191], ["O", 0.8716, 0.8585, 0.8797], ["N", 0.9988, 0.6353, 0.852], ["Zr", 0.1555, 0.6455, 0.691], ["Zr", 0.3336, 0.4811, 0.6999], ["Zr", 0.5222, 0.4659, 0.815], ["O", 0.2635, 0.0199, 0.8074], ["O", 0.4452, 0.2671, 0.8365], ["O", 0.9618, 0.7961, 0.7631], ["Zr", 0.8188, 0.9934, 0.6896], ["Al", 0.2871, 0.3289, 0.9487], ["O", 0.8654, 0.1808, 0.9584], ["Zr", 0.3416, 0.9771, 0.6943], ["N", 0.2098, 0.8914, 0.8627]]}, "structure_after_r2scan": {"lattice_angstrom": [[9.567, 5.524, 0.0], [-9.567, 5.524, 0.0], [0.0, 0.0, 44.847]], "sites_fractional": [["Ga", 0.0011, 0.4921, 0.6249], ["Ga", 0.1672, 0.8291, 0.6267], ["Ga", 0.0019, 0.9968, 0.6276], ["Ga", 0.1689, 0.3267, 0.6255], ["Ga", 0.3359, 0.662, 0.6262], ["Ga", 0.3378, 0.1625, 0.6245], ["Ga", 0.4994, 0.4925, 0.6278], ["Ga", 0.6656, 0.8287, 0.6256], ["Ga", 0.5007, 0.9921, 0.6253], ["Ga", 0.6686, 0.3302, 0.6256], ["Ga", 0.8379, 0.6657, 0.6249], ["Ga", 0.8371, 0.1648, 0.6248], ["N", 0.1686, 0.662, 0.6119], ["N", 0.3351, 0.9951, 0.6114], ["N", 0.1696, 0.1622, 0.6116], ["N", 0.3342, 0.495, 0.6123], ["N", 0.4989, 0.8266, 0.6106], ["N", 0.5018, 0.3302, 0.6111], ["N", 0.6666, 0.6603, 0.6119], ["N", 0.8352, 0.9965, 0.6115], ["N", 0.6679, 0.162, 0.612], ["N", 0.8365, 0.4973, 0.6118], ["N", 0.0031, 0.8324, 0.6113], ["N", 0.0042, 0.3283, 0.6105], ["Ga", 0.1674, 0.6666, 0.5682], ["Ga", 0.3333, 0.9991, 0.5679], ["Ga", 0.1665, 0.1658, 0.568], ["Ga", 0.3337, 0.4995, 0.5683], ["Ga", 0.4998, 0.8323, 0.5676], ["Ga", 0.5002, 0.3335, 0.5679], ["Ga", 0.6662, 0.6656, 0.5683], ["Ga", 0.8339, 0.9993, 0.5681], ["Ga", 0.6666, 0.1659, 0.568], ["Ga", 0.8338, 0.4999, 0.5679], ["Ga", 0.0007, 0.8339, 0.568], ["Ga", 0.0008, 0.3327, 0.5674], ["N", 0.0, 0.5, 0.5534], ["N", 0.1667, 0.8333, 0.5534], ["N", 0.0, 0.0, 0.5534], ["N", 0.1667, 0.3333, 0.5534], ["N", 0.3333, 0.6667, 0.5534], ["N", 0.3333, 0.1667, 0.5534], ["N", 0.5, 0.5, 0.5534], ["N", 0.6667, 0.8333, 0.5534], ["N", 0.5, 0.0, 0.5534], ["N", 0.6667, 0.3333, 0.5534], ["N", 0.8333, 0.6667, 0.5534], ["N", 0.8333, 0.1667, 0.5534], ["Ga", 0.0, 0.5, 0.5098], ["Ga", 0.1667, 0.8333, 0.5098], ["Ga", 0.0, 0.0, 0.5098], ["Ga", 0.1667, 0.3333, 0.5098], ["Ga", 0.3333, 0.6667, 0.5098], ["Ga", 0.3333, 0.1667, 0.5098], ["Ga", 0.5, 0.5, 0.5098], ["Ga", 0.6667, 0.8333, 0.5098], ["Ga", 0.5, 0.0, 0.5098], ["Ga", 0.6667, 0.3333, 0.5098], ["Ga", 0.8333, 0.6667, 0.5098], ["Ga", 0.8333, 0.1667, 0.5098], ["N", 0.1667, 0.6667, 0.4955], ["N", 0.3333, 1.0, 0.4955], ["N", 0.1667, 0.1667, 0.4955], ["N", 0.3333, 0.5, 0.4955], ["N", 0.5, 0.8333, 0.4955], ["N", 0.5, 0.3333, 0.4955], ["N", 0.6667, 0.6667, 0.4955], ["N", 0.8333, 1.0, 0.4955], ["N", 0.6667, 0.1667, 0.4955], ["N", 0.8333, 0.5, 0.4955], ["N", 0.0, 0.8333, 0.4955], ["N", 1.0, 0.3333, 0.4955], ["Ga", 0.1667, 0.6667, 0.4519], ["Ga", 0.3333, 1.0, 0.4519], ["Ga", 0.1667, 0.1667, 0.4519], ["Ga", 0.3333, 0.5, 0.4519], ["Ga", 0.5, 0.8333, 0.4519], ["Ga", 0.5, 0.3333, 0.4519], ["Ga", 0.6667, 0.6667, 0.4519], ["Ga", 0.8333, 1.0, 0.4519], ["Ga", 0.6667, 0.1667, 0.4519], ["Ga", 0.8333, 0.5, 0.4519], ["Ga", 0.0, 0.8333, 0.4519], ["Ga", 1.0, 0.3333, 0.4519], ["N", 0.0, 0.5, 0.4376], ["N", 0.1667, 0.8333, 0.4376], ["N", 0.0, 0.0, 0.4376], ["N", 0.1667, 0.3333, 0.4376], ["N", 0.3333, 0.6667, 0.4376], ["N", 0.3333, 0.1667, 0.4376], ["N", 0.5, 0.5, 0.4376], ["N", 0.6667, 0.8333, 0.4376], ["N", 0.5, 0.0, 0.4376], ["N", 0.6667, 0.3333, 0.4376], ["N", 0.8333, 0.6667, 0.4376], ["N", 0.8333, 0.1667, 0.4376], ["Ga", 0.0, 0.5, 0.394], ["Ga", 0.1667, 0.8333, 0.394], ["Ga", 0.0, 0.0, 0.394], ["Ga", 0.1667, 0.3333, 0.394], ["Ga", 0.3333, 0.6667, 0.394], ["Ga", 0.3333, 0.1667, 0.394], ["Ga", 0.5, 0.5, 0.394], ["Ga", 0.6667, 0.8333, 0.394], ["Ga", 0.5, 0.0, 0.394], ["Ga", 0.6667, 0.3333, 0.394], ["Ga", 0.8333, 0.6667, 0.394], ["Ga", 0.8333, 0.1667, 0.394], ["N", 0.1667, 0.6667, 0.3797], ["N", 0.3333, 1.0, 0.3797], ["N", 0.1667, 0.1667, 0.3797], ["N", 0.3333, 0.5, 0.3797], ["N", 0.5, 0.8333, 0.3797], ["N", 0.5, 0.3333, 0.3797], ["N", 0.6667, 0.6667, 0.3797], ["N", 0.8333, 1.0, 0.3797], ["N", 0.6667, 0.1667, 0.3797], ["N", 0.8333, 0.5, 0.3797], ["N", 0.0, 0.8333, 0.3797], ["N", 1.0, 0.3333, 0.3797], ["H", 0.3333, 1.0, 0.357], ["H", 0.1667, 0.1667, 0.357], ["H", 0.3333, 0.5, 0.357], ["H", 0.5, 0.8333, 0.357], ["H", 0.6667, 0.6667, 0.357], ["H", 0.6667, 0.1667, 0.357], ["H", 0.8333, 0.5, 0.357], ["H", 0.0, 0.8333, 0.357], ["H", 1.0, 0.3333, 0.357], ["Ga", 0.9995, 0.5054, 0.0013], ["Ga", 0.1669, 0.8399, 0.0018], ["Ga", 0.9948, 0.0007, 0.0], ["Ga", 0.166, 0.3434, 0.0068], ["Ga", 0.3282, 0.6662, 0.9984], ["Ga", 0.3322, 0.1741, 0.0025], ["Ga", 0.4999, 0.5048, 0.9966], ["Ga", 0.6612, 0.8379, 0.9974], ["Ga", 0.504, 0.0071, 0.9977], ["Ga", 0.6702, 0.3331, 0.9946], ["Ga", 0.8358, 0.6724, 0.9999], ["Ga", 0.8368, 0.1723, 0.0], ["N", 0.1669, 0.672, 0.0144], ["N", 0.3368, 0.0079, 0.0143], ["N", 0.1616, 0.1689, 0.0151], ["N", 0.3424, 0.5103, 0.0155], ["N", 0.4942, 0.8356, 0.0132], ["N", 0.5056, 0.341, 0.0122], ["N", 0.6656, 0.6707, 0.0115], ["N", 0.8291, 0.0011, 0.0138], ["N", 0.6695, 0.1711, 0.0134], ["N", 0.8302, 0.5022, 0.0134], ["N", 0.999, 0.8383, 0.0153], ["N", 0.996, 0.3388, 0.0163], ["Ga", 0.1674, 0.6672, 0.0579], ["Ga", 0.335, 0.0009, 0.0578], ["Ga", 0.1654, 0.1654, 0.0586], ["Ga", 0.3372, 0.5037, 0.0584], ["Ga", 0.4991, 0.8338, 0.0568], ["Ga", 0.5029, 0.336, 0.0567], ["Ga", 0.6659, 0.6672, 0.0565], ["Ga", 0.8321, 0.9997, 0.0574], ["Ga", 0.6667, 0.1675, 0.0569], ["Ga", 0.8318, 0.4994, 0.0571], ["Ga", 0.9995, 0.8337, 0.0583], ["Ga", 0.9976, 0.3335, 0.0591], ["N", 0.0, 0.5, 0.0722], ["N", 0.1667, 0.8333, 0.0722], ["N", 0.0, 0.0, 0.0722], ["N", 0.1667, 0.3333, 0.0722], ["N", 0.3333, 0.6667, 0.0722], ["N", 0.3333, 0.1667, 0.0722], ["N", 0.5, 0.5, 0.0722], ["N", 0.6667, 0.8333, 0.0722], ["N", 0.5, 0.0, 0.0722], ["N", 0.6667, 0.3333, 0.0722], ["N", 0.8333, 0.6667, 0.0722], ["N", 0.8333, 0.1667, 0.0722], ["Ga", 0.0, 0.5, 0.1158], ["Ga", 0.1667, 0.8333, 0.1158], ["Ga", 0.0, 0.0, 0.1158], ["Ga", 0.1667, 0.3333, 0.1158], ["Ga", 0.3333, 0.6667, 0.1158], ["Ga", 0.3333, 0.1667, 0.1158], ["Ga", 0.5, 0.5, 0.1158], ["Ga", 0.6667, 0.8333, 0.1158], ["Ga", 0.5, 0.0, 0.1158], ["Ga", 0.6667, 0.3333, 0.1158], ["Ga", 0.8333, 0.6667, 0.1158], ["Ga", 0.8333, 0.1667, 0.1158], ["N", 0.1667, 0.6667, 0.1301], ["N", 0.3333, 1.0, 0.1301], ["N", 0.1667, 0.1667, 0.1301], ["N", 0.3333, 0.5, 0.1301], ["N", 0.5, 0.8333, 0.1301], ["N", 0.5, 0.3333, 0.1301], ["N", 0.6667, 0.6667, 0.1301], ["N", 0.8333, 1.0, 0.1301], ["N", 0.6667, 0.1667, 0.1301], ["N", 0.8333, 0.5, 0.1301], ["N", 0.0, 0.8333, 0.1301], ["N", 1.0, 0.3333, 0.1301], ["Ga", 0.1667, 0.6667, 0.1737], ["Ga", 0.3333, 1.0, 0.1737], ["Ga", 0.1667, 0.1667, 0.1737], ["Ga", 0.3333, 0.5, 0.1737], ["Ga", 0.5, 0.8333, 0.1737], ["Ga", 0.5, 0.3333, 0.1737], ["Ga", 0.6667, 0.6667, 0.1737], ["Ga", 0.8333, 1.0, 0.1737], ["Ga", 0.6667, 0.1667, 0.1737], ["Ga", 0.8333, 0.5, 0.1737], ["Ga", 0.0, 0.8333, 0.1737], ["Ga", 1.0, 0.3333, 0.1737], ["N", 0.0, 0.5, 0.188], ["N", 0.1667, 0.8333, 0.188], ["N", 0.0, 0.0, 0.188], ["N", 0.1667, 0.3333, 0.188], ["N", 0.3333, 0.6667, 0.188], ["N", 0.3333, 0.1667, 0.188], ["N", 0.5, 0.5, 0.188], ["N", 0.6667, 0.8333, 0.188], ["N", 0.5, 0.0, 0.188], ["N", 0.6667, 0.3333, 0.188], ["N", 0.8333, 0.6667, 0.188], ["N", 0.8333, 0.1667, 0.188], ["Ga", 0.0, 0.5, 0.2316], ["Ga", 0.1667, 0.8333, 0.2316], ["Ga", 0.0, 0.0, 0.2316], ["Ga", 0.1667, 0.3333, 0.2316], ["Ga", 0.3333, 0.6667, 0.2316], ["Ga", 0.3333, 0.1667, 0.2316], ["Ga", 0.5, 0.5, 0.2316], ["Ga", 0.6667, 0.8333, 0.2316], ["Ga", 0.5, 0.0, 0.2316], ["Ga", 0.6667, 0.3333, 0.2316], ["Ga", 0.8333, 0.6667, 0.2316], ["Ga", 0.8333, 0.1667, 0.2316], ["N", 0.1667, 0.6667, 0.2459], ["N", 0.3333, 1.0, 0.2459], ["N", 0.1667, 0.1667, 0.2459], ["N", 0.3333, 0.5, 0.2459], ["N", 0.5, 0.8333, 0.2459], ["N", 0.5, 0.3333, 0.2459], ["N", 0.6667, 0.6667, 0.2459], ["N", 0.8333, 1.0, 0.2459], ["N", 0.6667, 0.1667, 0.2459], ["N", 0.8333, 0.5, 0.2459], ["N", 0.0, 0.8333, 0.2459], ["N", 1.0, 0.3333, 0.2459], ["H", 0.3333, 1.0, 0.2687], ["H", 0.1667, 0.1667, 0.2687], ["H", 0.3333, 0.5, 0.2687], ["H", 0.5, 0.8333, 0.2687], ["H", 0.6667, 0.6667, 0.2687], ["H", 0.6667, 0.1667, 0.2687], ["H", 0.8333, 0.5, 0.2687], ["H", 0.0, 0.8333, 0.2687], ["H", 1.0, 0.3333, 0.2687], ["Zr", 0.0037, 0.8378, 0.6969], ["N", 0.4176, 0.7174, 0.7805], ["O", 0.194, 0.6168, 0.8941], ["O", 0.6696, 0.605, 0.7794], ["Zr", 0.5241, 0.6523, 0.7559], ["O", 0.7738, 0.1936, 0.7593], ["O", 0.1317, 0.9919, 0.9154], ["O", 0.1848, 0.3858, 0.9677], ["O", 0.3005, 0.6554, 0.9561], ["O", 0.3926, 0.8093, 0.8433], ["Zr", 0.2343, 0.1887, 0.816], ["Al", 0.1853, 0.1463, 0.686], ["N", 0.1395, 0.2684, 0.9211], ["N", 0.5208, 0.7017, 0.8991], ["Zr", 0.7009, 0.1569, 0.9282], ["N", 0.5765, 0.978, 0.8992], ["Al", 0.3009, 0.2931, 0.7533], ["O", 0.5144, 0.1457, 0.7189], ["Al", 0.0173, 0.3178, 0.6858], ["N", 0.5079, 0.0215, 0.955], ["O", 0.4773, 0.957, 0.6661], ["O", 0.693, 0.2434, 0.8804], ["O", 0.4147, 0.4134, 0.8916], ["Al", 0.7054, 0.474, 0.7601], ["O", 0.5082, 0.6822, 0.7122], ["Al", 0.0127, 0.8488, 0.941], ["O", 0.6653, 0.3282, 0.7844], ["O", 0.6442, 0.9745, 0.7154], ["N", 0.4136, 0.2911, 0.7816], ["O", 0.4625, 0.4817, 0.9523], ["Zr", 0.6712, 0.6522, 0.6894], ["O", 0.028, 0.6764, 0.7187], ["Al", 0.7257, 0.1657, 0.8476], ["O", 0.8501, 0.7869, 0.8242], ["Zr", 0.0875, 0.9789, 0.8724], ["Zr", 0.4711, 0.1431, 0.7965], ["O", 0.171, 0.4088, 0.8693], ["O", 0.3043, 0.2778, 0.7135], ["N", 0.492, 0.9871, 0.7724], ["Zr", 0.1759, 0.7628, 0.8253], ["N", 0.1815, 0.5785, 0.8274], ["N", 0.6451, 0.4968, 0.7229], ["N", 0.5505, 0.0759, 0.8313], ["Al", 0.97, 0.1236, 0.9367], ["O", 0.4309, 0.1464, 0.8996], ["O", 0.0113, 0.3488, 0.7802], ["Zr", 0.5706, 0.3475, 0.8769], ["N", 0.7022, 0.3289, 0.9524], ["O", 0.1375, 0.197, 0.7724], ["N", 0.3382, 0.8105, 0.7167], ["Zr", 0.9351, 0.1465, 0.7619], ["O", 0.8418, 0.073, 0.9087], ["Al", 0.3501, 0.8161, 0.7584], ["O", 0.0093, 0.5166, 0.9601], ["N", 0.6767, 0.4902, 0.8437], ["Zr", 0.336, 0.0376, 0.9377], ["O", 0.9732, 0.9846, 0.9579], ["Zr", 0.5558, 0.8972, 0.8111], ["Zr", 0.8276, 0.6571, 0.8636], ["Al", 0.2298, 0.3074, 0.8861], ["O", 0.9414, 0.4226, 0.9063], ["O", 0.8584, 0.3152, 0.828], ["O", 0.5365, 0.6676, 0.8317], ["O", 0.6229, 0.8318, 0.9575], ["Zr", 0.4653, 0.8124, 0.9324], ["O", 0.1784, 0.7379, 0.7758], ["Zr", 0.3595, 0.6018, 0.8554], ["O", 0.8445, 0.6863, 0.6665], ["O", 0.8856, 0.5139, 0.768], ["N", 0.1618, 0.817, 0.6689], ["N", 0.4915, 0.4804, 0.6707], ["Al", 0.5407, 0.5559, 0.915], ["O", 0.1647, 0.8784, 0.9619], ["Al", 0.8273, 0.7835, 0.7848], ["O", 0.9658, 0.1753, 0.7176], ["Zr", 0.7035, 0.8994, 0.8855], ["O", 0.3394, 0.6561, 0.6691], ["O", 0.2234, 0.1763, 0.8647], ["O", 0.1816, 0.007, 0.7122], ["Zr", 0.8392, 0.5135, 0.9326], ["O", 0.0177, 0.468, 0.6654], ["Al", 0.1535, 0.7533, 0.8934], ["O", 0.1413, 0.4601, 0.7102], ["Al", 0.8554, 0.9554, 0.8238], ["O", 0.8681, 0.1788, 0.666], ["O", 0.3114, 0.8676, 0.913], ["Al", 0.0175, 0.681, 0.7575], ["N", 0.6548, 0.8298, 0.6674], ["O", 0.8238, 0.8324, 0.7136], ["O", 0.0307, 0.0613, 0.8306], ["Al", 0.5011, 0.8283, 0.69], ["N", 0.7352, 0.9965, 0.8436], ["Zr", 0.017, 0.4609, 0.8585], ["O", 0.3187, 0.1939, 0.961], ["O", 0.1678, 0.3068, 0.669], ["Al", 0.8421, 0.3453, 0.7858], ["Al", 0.6113, 0.0801, 0.7405], ["O", 0.6591, 0.3319, 0.666], ["O", 0.9969, 0.7219, 0.9105], ["Zr", 0.2242, 0.4925, 0.7897], ["Zr", 0.4358, 0.9971, 0.872], ["O", 0.3381, 0.1557, 0.6669], ["Zr", 0.5314, 0.3241, 0.6954], ["N", 0.7959, 0.9382, 0.7834], ["N", 0.6941, 0.5323, 0.9034], ["N", 0.3444, 0.4775, 0.75], ["Zr", 0.1252, 0.478, 0.932], ["N", 0.0115, 0.0068, 0.6702], ["O", 0.8694, 0.6882, 0.959], ["N", 0.3101, 0.4222, 0.8196], ["O", 0.8705, 0.8582, 0.8802], ["N", 0.9974, 0.6343, 0.8514], ["Zr", 0.1544, 0.646, 0.6911], ["Zr", 0.3319, 0.4812, 0.7001], ["Zr", 0.5217, 0.4642, 0.815], ["O", 0.2639, 0.0193, 0.8075], ["O", 0.4448, 0.2687, 0.8366], ["O", 0.959, 0.795, 0.7634], ["Zr", 0.818, 0.9946, 0.6898], ["Al", 0.2864, 0.3273, 0.9483], ["O", 0.8654, 0.1789, 0.9587], ["Zr", 0.342, 0.9777, 0.6945], ["N", 0.2096, 0.8904, 0.8631]]}, "definitions": "The barrier for holes is the channel's valence edge less the insulator's, and that for electrons is the insulator's conduction edge less the channel's. By our own rule, the glass's valence edge passes over one filled level for every 20 anions, which in oxides usually puts it 0.2 to 0.7 eV under the highest, and with nitrogen can put it further. Its conduction edge passes over up to as many empty levels that are spread over fewer than ten atoms.", "run_times": ["r²SCAN and HSE06 on the channel's crystal (4 atoms): 11 s on 16 vCPUs (Intel Xeon).", "melt, quench and vibrations of the glass with PET-MAD, 6 runs (110 atoms): 2,442 to 2,514 s each on 4 vCPUs (AMD EPYC).", "r²SCAN relaxation of the glass in the DFT code, 6 runs (110 atoms): 165 to 437 s each on 16 vCPUs (AMD EPYC).", "levels of the glass in the DFT code, once with HSE06 and twice with dielectric-dependent PBE0, 6 runs (110 atoms): 210 to 384 s each on 16 vCPUs (AMD EPYC, Intel Xeon).", "melt and quench of the insulator on the channel with PET-MAD, 10 runs (291 atoms): 692 to 2,044 s each on 16 vCPUs (AMD EPYC, Intel Xeon).", "r²SCAN relaxation of the stack in the DFT code, 10 runs (381 atoms): 351 to 694 s each on 16 vCPUs (AMD EPYC, Intel Xeon)."]}